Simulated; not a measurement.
{"formula": "BiCu3Co4O12", "space_group": "Im-3", "property": "band gap", "method": {"name": "HSE06, without phonons or spin–orbit coupling, but for the values that name the coupling", "program": "dft", "known_error": "In our tests on eight compounds of Cr, Fe, Co or Ni without moments, HSE06's gap was always wider than the measured one, by 0.5 to 2.3 eV, about as much as it lay above plain r²SCAN's."}, "notes": ["If this gap lies between the filled and the empty d levels of Co, HSE06 may overstate it, since in pyrite it sets such levels over 1 eV farther apart than GW does (Zhang and Jiang, 2021, Front. Chem. 9, 747972).", "The change that spin–orbit coupling makes to the gap is from HSE06 made self-consistent with it.", "The remaining notes are on the crystal's structure and ground state.", "r²SCAN binds monovalent Cu in oxides too weakly against divalent Cu and the metal, by about 0.1 eV for each Cu atom in our test against measurement. So it makes Cu₂O unstable against CuO and Cu, though the real one is stable."], "caution": "The crystal's structure or ground state is in some doubt; see the notes after the results.", "values": {"band_gap_eV": 1.74, "gap_type": "indirect", "valence_top_at": "P", "conduction_bottom_at": "Γ", "least_direct_gap_eV": 1.87, "least_direct_gap_at": "Γ", "band_gap_with_spin_orbit_eV": 1.69, "least_direct_gap_with_spin_orbit_eV": 1.84}, "structure": {"cell": {"a": 7.136}, "sites": [["Bi", "2a", 0, 0, 0], ["Cu", "6b", 0, 0.5, 0.5], ["Co", "8c", 0.25, 0.25, 0.25], ["O", "24g", 0, 0.1755, 0.3099]], "relaxed_in": "r²SCAN+U (U = 2.3 eV on Co)", "starting_structure": "a calculated one from the Alexandria database"}, "ground_state": {"method": "r²SCAN+U", "program": "dft", "energy_above_hull_meV_per_atom": 35, "band_gap_eV": 0.53, "band_gap_with_spin_orbit_eV": 0.5, "magnetic_order": "none"}, "notes_on_the_results": {"notes": ["The coupling changes the ground state's gap by at most a third, and on average narrows its direct gaps by under a third of the least one, so the bands are taken not to be inverted by it.", "The remaining notes are on the crystal's structure and ground state.", "One compound that might be among its lowest competing phases, Cu₅Co₁₉O₃₂ (structure by analogy, space group R3m, with 56 atoms in its primitive cell), went uncalculated, so the energy above the hull may be too low."]}, "run_times": {"this_property": ["HSE06 single point with band energies (20 atoms, 108 k-points, bands at 3 k-points): 52 s on 16 vCPUs (Intel Xeon).", "r²SCAN single point, 2 runs (20 atoms): 7 s (4×4×4 k-mesh) and 11 s (6×6×6 k-mesh) on 4 vCPUs (Intel Xeon).", "r²SCAN single point with band energies (20 atoms, 5×5×5 k-mesh, bands at 59 k-points): 8 s on 16 vCPUs (AMD EPYC).", "r²SCAN single point with band energies (20 atoms, 5×5×5 k-mesh, bands at 2 k-points): 8 s on 4 vCPUs (Intel Xeon).", "HSE06 single point with band energies (20 atoms, 5×5×5 k-mesh, bands at 3 k-points): 34 s on 16 vCPUs (AMD EPYC).", "r²SCAN+SOC single point with band energies (20 atoms, 4×4×4 k-mesh, with a search for the band edges over many further k-points): 9 s on 16 vCPUs (AMD EPYC).", "HSE06+SOC single point with band energies (20 atoms, 5×5×5 k-mesh, bands at 1 k-point): 2.7 min on 32 vCPUs (AMD EPYC).", "Together these used 1.9 vCPU-hours.", "Of these, the runs added for a hybrid functional (methods run: HSE06) used 14 vCPU-minutes.", "Of these, the runs added for HSE06 with spin–orbit coupling (methods run: r²SCAN, HSE06, r²SCAN+SOC, HSE06+SOC) used 1.7 vCPU-hours.", "A calculation may also rest on runs that weren't added for it."]}}